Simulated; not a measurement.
{"formula": "MgMn2I6", "space_group": "C2/m", "property": "refractive index and optical absorption", "method": {"name": "r²SCAN+U+rVV10 by independent particles, moved to HSE06's gap, without excitons, local fields, phonons or spin–orbit coupling", "program": "dft", "known_error": "We have no test on magnets, and in our tests on 54 other crystals with direct gaps over 1.2 eV, it missed the refractive index measured below the gap by 3% on average."}, "notes": ["In a magnet one shift for all transitions is crude, and those within an ion's own shell, which colour many such crystals, are missing. Local fields would lower the index and the absorption most for light polarised perpendicular to its layers. In our tests on four layered semiconductors, that index less the one within the layers was 0.2 to 0.6 too high, so a large birefringence may be half the real one, and a small one many times too small or of the wrong sign. If p, d or f levels of I form a band edge, spin–orbit coupling mixes them, which can brighten a weak or forbidden transition, though not one that parity forbids, and can shrink the spread between polarisations.", "Spin–orbit coupling, which is left out, narrows the band gap by an estimated 0.11 eV, and may move the onsets by as much.", "The onsets share the error of HSE06's gap. We have no test on such magnets, and in our tests on 44 magnetic insulators of 3d metals HSE06 missed the measured gap by 0.7 eV on average.", "The remaining notes are on the crystal's structure and ground state.", "In our tests on five chlorides and bromides, the gap in r²SCAN with a U was up to 1.5 eV too narrow.", "With spin–orbit coupling a gap in r²SCAN+U+rVV10 is usually too narrow, so it needn't be nearer the real one than the gap without.", "r²SCAN+U+rVV10 can choose the wrong magnetic order, or give one to a crystal that really has none."], "caution": "The crystal's structure or ground state is in some doubt; see the notes after the results.", "structure": {"cell": {"a": 18.236, "b": 4.148, "c": 8.384, "beta": 104.14}, "sites": [["Mg", "2a", 0, 0, 0], ["Mn", "4i", 0.3334, 0, 0.6667], ["I", "4i", 0.1652, 0, 0.0878], ["I", "4i", 0.1684, 0, 0.5789], ["I", "4i", 0.4984, 0, 0.7541]], "relaxed_in": "r²SCAN+U+rVV10 (U = 1.7 eV on Mn)", "starting_structure": "a calculated one from the Alexandria database"}, "values": {"refractive_index_at_long_wavelengths": 2.13, "electronic_permittivity": 4.53, "refractive_index_at_589_nm": 2.21, "refractive_index_at_589_nm_by_polarisation": {"at 35° from c": 2.16, "at 49° from a": 2.23, "along b": 2.23}, "birefringence_at_long_wavelengths": 0.051, "birefringence_at_589_nm": 0.062, "abbe_number": 20, "onset_of_direct_absorption_at_1_per_μm_eV": 4.03, "onset_above_band_gap_eV": 0.57, "onset_of_direct_absorption_at_10_per_μm_eV": 4.53, "direct_absorption_at_589_nm_per_μm": 0, "efficiency_of_an_ideal_solar_cell_0.5_μm_thick_by_direct_absorption_percent": 0.1}, "ground_state": {"method": "r²SCAN+U+rVV10", "program": "dft", "energy_above_hull_meV_per_atom": 0, "magnetic_order": "antiferromagnetic"}, "notes_on_the_results": {"notes": ["Every transition is moved up by 0.48 eV, which makes the least direct gap 3.47 eV, as in HSE06. That is also its band gap, to within 0.02 eV.", "The transition across r²SCAN+U+rVV10's least direct gap is forbidden or nearly so: its Kane energy 2|p|²/m is under 0.01 eV. The first transition at that point whose mean Kane energy is 1 eV or more lies 1.02 eV higher.", "Direct absorption that is under 1 per μm, but can still matter in a thick piece, begins at the least direct gap of 3.47 eV.", "Some polarisation reaches 1 per μm at 3.99 eV, and at 4.17 eV all of them do, a spread of 0.18 eV. The first polarisation lies at 38° from c and the last at 28° from a, 86° apart. In between, the strongest absorption falls back to 1.5 per μm, at 4.09 eV.", "Up to 10 eV, the mean ε₂, smoothed by 0.1 eV, has a peak of 8.6 at 7.5 eV.", "The remaining notes are on the crystal's structure and ground state.", "The ground state's band edges weren't searched for again with spin–orbit coupling, so its gap with that may be too wide."]}, "run_times": {"this_property": ["HSE06 single point with band energies (18 atoms, 15 k-points, bands at 8 k-points, spin-polarised): 72 s on 32 vCPUs (Intel Xeon).", "PBEsol+U single point (18 atoms, 12 k-points, spin-polarised): 27 s on 4 vCPUs (Intel Xeon).", "HSE06 single point (18 atoms, 15 k-points, spin-polarised): 86 s on 16 vCPUs (Intel Xeon).", "r²SCAN+U+rVV10 single point with independent-particle optics (18 atoms, 75 k-points, 267 bands, k·p interpolation between the k-points, spin-polarised): 2.5 min on 16 vCPUs (Intel Xeon).", "r²SCAN+U+rVV10 single point with independent-particle optics (18 atoms, 75 k-points, 1 k-point for the optics, 63 empty bands, spin-polarised): 41 s on 16 vCPUs (AMD EPYC).", "Together these used 1.9 vCPU-hours."]}}